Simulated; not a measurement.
{"formula": "Eu3In2P4", "space_group": "Pnnm", "property": "relaxed structure and ground state", "method": {"name": "PBE0", "program": "our DFT code", "in_general": "The crystal is relaxed with density functional theory in our DFT code, a plane-wave PAW code, using PBE0, a hybrid functional with a quarter of exact exchange, with spin. DFT starts from a learned potential's guess (PET-MAD or PET-OMat) where that lies near the starting structure, and from the starting structure too where the guess goes far. A few collinear magnetic orders are tried wherever a moment survives, and the relaxation keeps the starting symmetry unless such an order lowers it. All this is at 0 K, for perfectly ordered crystals, without zero-point energy, spin–orbit coupling, a Hubbard U or long-range dispersion forces. Here r²SCAN relaxes each crystal first and searches its magnetic orders. PBE0 then relaxes it again on a coarser k-mesh, and its energy is corrected to the usual mesh by the change that r²SCAN shows between the two. In HSE06, where we tested it, that leaves an error of about 2 meV per atom in an insulator, and up to 20 in a metal. Where both functionals give a crystal no moments and a gap of over 0.15 eV, and r²SCAN shows that the coarser mesh displaces its structure, that is corrected in the same way.", "caveats": ["With divalent europium a hybrid's gap can depend on the code. In HSE06, on the same structures of 18 such crystals, VASP's gap was 6 to about 75% narrower than that of our DFT code, with a median of 13%. The difference was mostly about 0.2 eV, so it matters most in narrow gaps. Our DFT code is probably nearer to HSE06's own result, since its all-electron and PAW gaps agreed within 3% in three such crystals, though no independent code has confirmed that."]}, "notes": ["Eu's 4f electrons are in the valence. Functionals often place such levels poorly, and we haven't tested PBE0 on them."], "caution": "Some of these results are doubtful; see the notes after them.", "structure": {"cell": {"a": 6.842, "b": 16.079, "c": 4.27}, "sites": [["Eu", "2a", 0, 0, 0], ["Eu", "4g", 0.3006, 0.1995, 0], ["In", "4g", 0.1342, 0.4147, 0], ["P", "4g", 0.2454, 0.8335, 0], ["P", "4g", 0.2409, 0.5692, 0]], "relaxed_in": "PBE0", "starting_structure": "a measured one from the Crystallography Open Database", "before_relaxation": {"space_group": "Pnnm", "cell": {"a": 6.699, "b": 16.097, "c": 4.271}, "sites": [["Eu", "2a", 0, 0, 0], ["Eu", "4g", 0.2901, 0.1985, 0], ["In", "4g", 0.1376, 0.4138, 0], ["P", "4g", 0.2395, 0.8324, 0], ["P", "4g", 0.2425, 0.5687, 0]]}}, "values": {"volume_Å3_per_atom": 26.1, "density_g_per_cm3": 5.72, "formation_energy_eV_per_atom": -0.974, "band_gap_eV": 1.13, "least_direct_gap_eV": 1.13, "magnetic_order": "ferromagnetic", "net_spin_moment_μB_per_formula_unit": 21.0, "largest_atomic_spin_moment_μB": 6.9}, "measured": ["Measured at 90 K: a = 6.699 Å, b = 16.097 Å and c = 4.271 Å (Jiang et al., Inorganic Chemistry, 2005; COD 4309280). The relaxed volume is 2.0% larger. In the measured cell, the relaxed fractional coordinates put every atom within 0.08 Å of its measured place."], "notes_on_the_results": {"notes": ["Relaxed Eu₃In₂P₄: space group Pnnm, 18 atoms in the primitive cell, 26.10 Å³ per atom, 5.72 g/cm³", "Neighbours: Eu1 has 6 P (4 at 2.99 and 2 at 3.16 Å), 4 In at 3.56 Å and 2 Eu at 3.81 Å [EuP₆ octahedron]. Eu2 has 6 P (5 at 3.01 to 3.15 and 1 at 3.77 Å), 3 In (2 at 3.62 and 1 at 3.64 Å) and 1 Eu at 3.81 Å [EuP₆ octahedron, uneven bonds, angles 79 to 103°]. In has 4 P (1 at 2.58, 1 at 2.59 and 2 at 2.63 Å), 1 In at 3.30 Å and 5 Eu (2 at 3.56, 2 at 3.62 and 1 at 3.64 Å) [InP₄ tetrahedron, angles 101 to 113°]. P1 has 2 In at 2.63 Å (108° apart) and 5 Eu (4 at 3.05 to 3.16 and 1 at 3.77 Å). P2 has 2 In at 2.58 and 2.59 Å (79° apart) and 4 Eu (2 at 2.99 and 2 at 3.01 Å).", "Formation energy: −0.974 eV per atom, from distorted bcc Eu (space group Cmme, antiferromagnetic in the lowest state that our search found in PBE0), tetragonal In (space group I4/mmm) and black P (space group Cmce; measured enthalpies usually start from red P or else from white P, which lies higher).", "Magnetism: ferromagnetic, with a net moment of 21.00 μB per formula unit (μ₀M = 1.042 T). The moments within atomic spheres, whose radii are about 0.4 of each atom's shortest bond and so grow with it, are Eu1 6.87, Eu2 6.90, P1 −0.04, P2 −0.04 μB. r²SCAN searched the magnetic orders from nine collinear starts, and its best with opposed spins was then relaxed in PBE0 too. In PBE0 that lies 1.6 meV per Eu above parallel spins. In r²SCAN itself, the best order with opposed spins lies 8.9 meV per Eu above parallel spins.", "PBE0 began from r²SCAN's result, and ran on a coarser k-mesh. r²SCAN makes this crystal a metal, unlike PBE0, so it can't correct the energy for that mesh, which may leave it off by a few meV per atom.", "r²SCAN had relaxed the crystal to 25.28 Å³ per atom.", "The first relaxation, in r²SCAN, ended with no gap, so PBE0 was also started from the starting structure. That start ended within 4 meV per atom of the first, which is too near to rank them on these k-meshes. The first one's result is given.", "Band gap (PBE0): 1.13 eV, direct, at Γ. Both edges belong to the majority spin. On this structure r²SCAN has no gap."]}, "run_times": {"this_calculation": ["Our DFT code, r²SCAN single point, 6 runs (18 atoms, 24 k-points, spin-polarised): 20 to 46 s each on 4 vCPUs, summing to 3.3 min.", "Our DFT code, r²SCAN single point, 30 runs (spin-polarised): from 10 s (18 atoms, 80 k-points, light settings) to 2.2 min (18 atoms, 192 k-points) on 16 vCPUs, summing to 16 min.", "Our DFT code, r²SCAN relaxation (18 atoms, 84 k-points, spin-polarised, 5 steps): 49 s on 16 vCPUs (AMD EPYC).", "Our DFT code, PBE0 single point, 2 runs (18 atoms, 24 k-points, spin-polarised): 95 s to 2.1 min each on 16 vCPUs.", "Our DFT code, PBE0 single point, 3 runs (18 atoms, spin-polarised): from 38 s (30 k-points) to 95 s (24 k-points) on 32 vCPUs (AMD EPYC), summing to 3.7 min.", "Our DFT code, PBEsol+U single point, 8 runs (18 atoms, 8 k-points, spin-polarised): 9 to 11 s each on 4 vCPUs (AMD EPYC), summing to 78 s.", "Our DFT code, PBEsol+U search for the lowest filling of the orbitals, 4 runs (18 atoms, 8 k-points, spin-polarised, light settings): 37 to 44 s each on 4 vCPUs (AMD EPYC), summing to 2.8 min.", "Our DFT code, PBE0 single point, 2 runs (18 atoms, 24 k-points, spin-polarised): 11 to 26 min each on 16 vCPUs.", "Our DFT code, PBE0 single point, 2 runs (18 atoms, 24 k-points, spin-polarised): 5.5 to 7.5 min each on 32 vCPUs (AMD EPYC).", "Our DFT code, PBE0 relaxation, 2 runs (18 atoms, 24 k-points, spin-polarised, 6 steps): 8.3 to 13 min each on 16 vCPUs (Intel Xeon).", "Our DFT code, PBE0 relaxation, 2 runs (18 atoms, 24 k-points, spin-polarised, 6 steps): 3.5 to 7.5 min each on 32 vCPUs.", "Our DFT code, r²SCAN single point with band energies, 3 runs (18 atoms, 216 k-points, spin-polarised): from 87 s (bands at 118 k-points) to 3.9 min (bands at 41 k-points) on 16 vCPUs (Intel Xeon), summing to 7.7 min.", "Our DFT code, PBE0 single point with band energies (18 atoms, 30 k-points, bands at 9 k-points, spin-polarised): 72 s on 32 vCPUs (AMD EPYC).", "Together these used 39 vCPU-hours."]}}